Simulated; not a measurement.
{"material": "amorphous SiO₂/largely crystalline HfO₂ with an oxide layer of 50% Ba and 50% Dy", "family": "dipole layers between amorphous silica and largely crystalline hafnia", "design": {"dopant": "Dy", "codopant": "Ba", "share": 50}, "added_cations_1e14_per_cm2": {"Ba": 3.63, "Dy": 3.63}, "method": "Learned potentials made this structure. NEP89 quenched the two films, and PET-MAD relaxed them, and then, with every mass set to 25 u, melted the middle of the stack at 5000 K, held it at 3200 K for 4.5 ps, cooled it to 1400 K in 9 ps and then to 100 K, and relaxed it. r²SCAN in our DFT code at 500 eV (PAW, Γ point, dipole correction) then relaxed it for up to 12 steps, towards 0.12 eV/Å. Atoms tagged 0 stayed where the potentials put them, and those tagged 2 moved as one body. The undoped stacks' and crystalline oxides' values were calculated beforehand in our DFT code, with the same PAW files. A threshold shift is the vacuum step of a blank, which is the same stack with a layer of HfO₂, less this stack's. The learned potential is poor for open 4f shells, so it melted Y in place of Dy, and only the DFT relaxation tells the two apart. There Dy is trivalent, with its 4f electrons held in the core, so their levels are left out of the gap.", "check_against_measurements": "This method missed its check: for six elements, differences between mean shifts were 0.32 V off, where 0.25 was allowed and predicting no change gives 0.44. That supports a large change's direction, and not its size. The other quantities are unchecked. No measured shift was compared for Ba. Measured with Dy alone, in other stacks: about −0.25 V from a 1 nm cap, of which an unknown share reached the interface (Van Elshocht et al., Journal of Vacuum Science and Technology B 27, 209, 2009).", "limits": "There is no silicon channel, gate metal or fixed charge, and the layer was put at the interface by hand. The potentials have no explicit long-range electrostatics. PET-MAD's energies favour large dipoles more than r²SCAN's do, so it probably exaggerates differences between layers. The slab's free faces can set its gap. The melt's height is fixed by an assumed volume for each oxide, which the added thickness mostly repeats.", "note": "This is one small glass. Its step scatters from glass to glass by 0.6 to 1.2 V, depending on the layer, so only the mean of many is a prediction. A state's shares are as our DFT code divides it among the atoms, and another division would give other shares.", "caution": "Some of these results are doubtful; see the notes after them.", "zero_of_the_shifts": "The blank only adds HfO₂ to HfO₂, which should shift nothing, yet its vacuum step lies 0.26 ± 0.05 V from that of the stack with no layer, for an unknown cause. So the zero of these shifts is unsure by about that much, and those from the blank were mostly more negative than the measured ones.", "threshold_shift_of_all_cells_V": {"mean": -0.98, "standard_error": 0.08, "cells": 128, "mean_from_the_stack_with_no_layer": -0.715}, "r2SCAN": {"vacuum_step_hafnia_less_silica_eV": -0.424, "slab_gap_eV": 4.294, "highest_filled_state_shares": {"Si": 0.0, "O": 0.96, "Hf": 0.04, "Dy": 0.0, "Ba": 0.0}, "lowest_empty_state_shares": {"Si": 0.0, "O": 0.4, "Hf": 0.59, "Dy": 0.01, "Ba": 0.0}, "threshold_shift_V": -1.355, "largest_force_left_eV_per_angstrom": 0.097, "dopants": {"Ba": {"effective_coordination_number": 5.9, "oxygen_bond_angstrom": 2.727, "share_of_its_oxygens_on_Si": 0.48, "share_of_its_oxygens_on_Hf": 0.67}, "Dy": {"effective_coordination_number": 5.08, "oxygen_bond_angstrom": 2.248, "share_of_its_oxygens_on_Si": 0.06, "share_of_its_oxygens_on_Hf": 0.94}}, "Si_O_Si_bridges": 44, "oxygens_on_one_Si": 8, "O_O_bonds": 0}, "structure_from_the_learned_potentials": {"cell_angstrom": [10.5, 10.5, 29.0], "elements": "Si O O Si O O O O O O O O O O Si O O O O Si O Si O Si O O O Si O O Si O Si Si O O O O O Si O O Si Si Si Si Si O O O O O O Si Si O O O Si Si Si Si O O O O O O Si Si O O O O O Hf O O Hf Hf O O O Hf Hf O Hf O Hf O O Hf O O O O O O O O O O Hf Hf O Hf O Hf Hf Hf O O Hf O O O O O O O O Hf O O O O O O Hf O O Hf O Hf Hf O Hf O Hf Hf Hf O O O O O Dy O Ba O Ba Ba Dy O O Dy O O Ba O Dy O", "tags": "011000001100101101111111010100100110011011101011111001101100001100000110122221121212221222111222221221211121111121112211121121211222111122212122111111111111111111", "positions_angstrom": [[5.218, 5.362, 7.813], [1.399, 5.952, 10.584], [8.188, 3.734, 9.261], [4.324, 3.213, 5.924], [1.137, 1.319, 5.74], [6.629, 0.207, 5.942], [0.399, 10.289, 7.894], [4.559, 6.758, 7.254], [2.711, 3.864, 9.96], [2.902, 3.334, 14.792], [2.836, 3.386, 5.282], [2.194, 7.564, 6.47], [0.619, 8.2, 9.926], [7.838, 1.337, 8.059], [1.536, 3.015, 9.206], [9.428, 6.088, 9.719], [4.456, 1.588, 6.052], [9.039, 9.455, 9.494], [6.443, 5.996, 11.959], [0.937, 9.51, 12.782], [5.471, 5.356, 9.427], [4.324, 9.949, 9.259], [3.546, 0.617, 10.047], [6.146, 2.252, 11.793], [0.028, 6.51, 5.321], [10.074, 10.044, 11.982], [10.154, 7.907, 7.475], [0.068, 6.832, 10.652], [5.563, 3.87, 5.048], [4.366, 4.037, 7.346], [2.015, 3.016, 13.479], [4.326, 9.26, 6.101], [7.028, 4.199, 5.75], [9.421, 4.734, 8.872], [9.737, 6.694, 12.024], [3.38, 8.829, 8.466], [7.637, 2.713, 5.958], [5.289, 9.284, 10.376], [2.859, 2.152, 12.329], [1.472, 2.885, 6.018], [3.871, 5.751, 11.449], [7.552, 10.033, 11.575], [5.932, 9.834, 11.776], [0.607, 7.782, 6.151], [2.491, 4.95, 11.148], [0.201, 0.11, 6.272], [8.949, 10.341, 10.844], [7.372, 2.48, 12.789], [1.344, 1.708, 10.157], [0.504, 2.525, 13.649], [0.892, 6.472, 15.184], [1.792, 2.91, 7.61], [9.182, 0.542, 5.961], [5.38, 5.182, 11.066], [7.898, 2.13, 9.44], [9.522, 5.233, 7.371], [6.516, 1.974, 10.212], [5.295, 3.642, 11.61], [10.381, 8.952, 8.707], [7.81, 1.194, 6.458], [5.103, 0.162, 6.494], [3.623, 8.076, 7.04], [0.154, 3.823, 9.373], [9.025, 1.424, 10.407], [5.194, 0.178, 8.102], [0.514, 9.245, 5.437], [6.644, 5.122, 7.045], [0.252, 3.848, 5.545], [9.777, 5.136, 5.784], [2.487, 1.092, 11.173], [1.906, 4.482, 12.596], [8.309, 4.967, 5.062], [2.025, 9.276, 18.379], [5.352, 8.503, 22.128], [5.353, 5.784, 21.943], [1.856, 7.038, 23.525], [1.854, 5.785, 21.943], [10.092, 6.863, 19.506], [8.87, 5.153, 19.633], [5.35, 1.783, 23.516], [1.941, 5.687, 18.68], [3.6, 0.49, 23.881], [3.539, 9.773, 20.369], [7.101, 9.62, 22.414], [0.102, 4.376, 22.431], [1.85, 3.258, 22.134], [10.046, 7.263, 13.952], [7.099, 2.93, 23.951], [8.849, 1.783, 23.519], [8.852, 3.261, 22.138], [0.631, 9.639, 14.389], [1.764, 3.777, 19.43], [5.546, 2.136, 16.545], [7.101, 8.184, 23.947], [1.846, 0.534, 21.93], [8.856, 5.789, 21.949], [8.849, 0.536, 21.93], [1.854, 8.505, 22.127], [4.709, 4.638, 17.716], [0.1, 2.929, 23.952], [5.35, 0.532, 21.929], [4.056, 7.196, 19.964], [3.602, 4.373, 22.423], [1.913, 0.358, 19.63], [0.117, 4.371, 20.393], [6.75, 0.92, 17.463], [3.604, 8.186, 23.946], [5.358, 8.553, 16.527], [5.016, 5.48, 19.483], [10.121, 2.052, 17.553], [8.819, 3.193, 18.967], [3.587, 4.324, 20.308], [5.353, 7.036, 23.526], [8.466, 8.464, 13.97], [7.181, 9.22, 20.238], [2.803, 2.038, 18.792], [7.099, 0.488, 23.886], [3.605, 5.741, 23.898], [10.375, 8.282, 17.052], [6.721, 1.546, 19.405], [8.857, 0.4, 18.447], [3.603, 9.621, 22.41], [5.823, 7.468, 18.174], [0.343, 1.754, 19.556], [7.103, 5.742, 23.904], [0.9, 0.732, 16.786], [8.853, 8.507, 22.136], [0.286, 9.541, 20.302], [8.524, 1.56, 20.042], [5.352, 3.257, 22.132], [0.11, 5.742, 23.906], [1.849, 1.783, 23.518], [0.864, 3.656, 17.514], [5.28, 8.858, 19.674], [6.983, 7.192, 13.564], [6.922, 4.937, 20.14], [0.104, 9.623, 22.412], [0.097, 0.488, 23.887], [8.855, 7.04, 23.532], [1.43, 9.354, 16.442], [7.102, 4.375, 22.428], [5.818, 6.998, 15.152], [3.6, 2.93, 23.947], [0.107, 8.186, 23.945], [5.394, 0.831, 12.199], [2.122, 10.269, 12.022], [3.619, 2.928, 16.85], [5.746, 8.725, 12.913], [7.018, 4.447, 16.222], [1.223, 7.926, 12.725], [9.354, 3.997, 12.355], [3.222, 6.668, 14.072], [0.312, 6.001, 17.223], [8.517, 5.872, 14.2], [8.403, 2.018, 16.463], [1.839, 7.455, 19.98], [3.376, 8.654, 15.959], [6.834, 9.845, 16.118], [8.593, 0.535, 14.304], [8.754, 5.525, 17.689], [9.166, 8.749, 19.039], [5.194, 10.021, 18.053]]}, "structure_after_r2SCAN": {"cell_angstrom": [10.5, 10.5, 29.0], "elements": "Si O O Si O O O O O O O O O O Si O O O O Si O Si O Si O O O Si O O Si O Si Si O O O O O Si O O Si Si Si Si Si O O O O O O Si Si O O O Si Si Si Si O O O O O O Si Si O O O O O Hf O O Hf Hf O O O Hf Hf O Hf O Hf O O Hf O O O O O O O O O O Hf Hf O Hf O Hf Hf Hf O O Hf O O O O O O O O Hf O O O O O O Hf O O Hf O Hf Hf O Hf O Hf Hf Hf O O O O O Dy O Ba O Ba Ba Dy O O Dy O O Ba O Dy O", "tags": "011000001100101101111111010100100110011011101011111001101100001100000110122221121212221222111222221221211121111121112211121121211222111122212122111111111111111111", "positions_angstrom": [[5.218, 5.362, 7.813], [1.41, 6.011, 10.471], [8.166, 3.77, 9.245], [4.324, 3.213, 5.924], [1.137, 1.319, 5.74], [6.629, 0.207, 5.942], [0.399, 10.289, 7.894], [4.559, 6.758, 7.254], [2.701, 3.879, 9.912], [2.789, 3.472, 14.667], [2.836, 3.386, 5.282], [2.194, 7.564, 6.47], [0.606, 8.25, 9.945], [7.838, 1.337, 8.059], [1.51, 3.031, 9.193], [9.433, 6.136, 9.692], [4.456, 1.588, 6.052], [8.994, 9.45, 9.42], [6.404, 5.993, 11.925], [0.883, 9.513, 12.645], [5.448, 5.365, 9.421], [4.299, 9.963, 9.242], [3.52, 0.654, 9.993], [6.078, 2.276, 11.739], [0.028, 6.51, 5.321], [10.031, 10.047, 11.856], [10.154, 7.907, 7.475], [0.072, 6.861, 10.653], [5.563, 3.87, 5.048], [4.366, 4.037, 7.346], [1.923, 3.047, 13.377], [4.326, 9.26, 6.101], [7.028, 4.199, 5.75], [9.411, 4.765, 8.879], [9.706, 6.661, 11.997], [3.38, 8.829, 8.466], [7.637, 2.713, 5.958], [5.238, 9.281, 10.357], [2.816, 2.169, 12.285], [1.472, 2.885, 6.018], [3.821, 5.765, 11.435], [7.488, 10.062, 11.492], [5.879, 9.861, 11.738], [0.607, 7.782, 6.151], [2.447, 4.979, 11.074], [0.201, 0.11, 6.272], [8.886, 10.353, 10.756], [7.3, 2.509, 12.731], [1.308, 1.719, 10.126], [0.436, 2.506, 13.569], [0.761, 6.504, 15.072], [1.792, 2.91, 7.61], [9.182, 0.542, 5.961], [5.321, 5.192, 11.052], [7.862, 2.17, 9.419], [9.522, 5.233, 7.371], [6.459, 2.029, 10.157], [5.211, 3.656, 11.588], [10.381, 8.952, 8.707], [7.81, 1.194, 6.458], [5.103, 0.162, 6.494], [3.623, 8.076, 7.04], [0.134, 3.842, 9.371], [8.975, 1.445, 10.376], [5.194, 0.178, 8.102], [0.514, 9.245, 5.437], [6.644, 5.122, 7.045], [0.252, 3.848, 5.545], [9.777, 5.136, 5.784], [2.46, 1.11, 11.125], [1.774, 4.48, 12.465], [8.309, 4.967, 5.062], [1.703, 9.331, 18.185], [4.942, 8.693, 21.832], [4.943, 5.974, 21.648], [1.445, 7.229, 23.23], [1.444, 5.975, 21.648], [9.742, 7.054, 19.259], [8.46, 5.359, 19.381], [4.94, 1.973, 23.221], [1.57, 5.839, 18.431], [3.19, 0.68, 23.586], [3.161, 9.998, 20.087], [6.691, 9.811, 22.118], [-0.308, 4.566, 22.135], [1.439, 3.448, 21.839], [9.945, 7.366, 13.879], [6.688, 3.12, 23.655], [8.438, 1.973, 23.224], [8.441, 3.452, 21.843], [0.485, 9.644, 14.227], [1.38, 3.943, 19.19], [5.3, 2.211, 16.349], [6.69, 8.375, 23.652], [1.435, 0.725, 21.634], [8.445, 5.98, 21.654], [8.438, 0.726, 21.635], [1.443, 8.695, 21.831], [4.398, 4.776, 17.466], [-0.311, 3.12, 23.657], [4.94, 0.722, 21.634], [3.634, 7.371, 19.738], [3.191, 4.563, 22.128], [1.511, 0.499, 19.362], [-0.289, 4.557, 20.101], [6.483, 0.978, 17.269], [3.193, 8.377, 23.65], [5.126, 8.62, 16.335], [4.643, 5.687, 19.224], [9.816, 2.174, 17.3], [8.438, 3.42, 18.62], [3.202, 4.509, 20.023], [4.942, 7.227, 23.23], [8.328, 8.522, 13.816], [6.791, 9.332, 19.934], [2.425, 2.187, 18.59], [6.688, 0.679, 23.591], [3.195, 5.932, 23.603], [10.076, 8.4, 16.723], [6.416, 1.685, 19.179], [8.53, 0.596, 18.218], [3.192, 9.812, 22.114], [5.433, 7.548, 18.006], [-0.038, 1.958, 19.321], [6.692, 5.932, 23.608], [0.64, 0.808, 16.648], [8.442, 8.698, 21.84], [-0.132, 9.728, 19.994], [8.212, 1.828, 19.802], [4.942, 3.447, 21.836], [-0.3, 5.933, 23.611], [1.438, 1.973, 23.222], [0.479, 3.821, 17.264], [4.869, 9.014, 19.44], [6.874, 7.218, 13.519], [6.523, 5.083, 19.891], [-0.307, 9.814, 22.116], [-0.313, 0.678, 23.591], [8.444, 7.23, 23.236], [1.215, 9.432, 16.264], [6.691, 4.566, 22.133], [5.648, 7.018, 15.054], [3.189, 3.121, 23.652], [-0.304, 8.376, 23.65], [5.331, 0.856, 12.136], [2.095, 10.277, 11.951], [3.401, 3.009, 16.728], [5.671, 8.776, 12.884], [6.758, 4.483, 16.078], [1.16, 7.93, 12.609], [9.266, 4.042, 12.392], [3.072, 6.543, 14.1], [-0.069, 6.119, 17.03], [8.424, 5.956, 14.187], [8.141, 2.117, 16.184], [1.422, 7.61, 19.737], [3.16, 8.731, 15.752], [6.695, 9.841, 16.022], [8.49, 0.535, 14.176], [8.301, 5.867, 17.492], [8.765, 8.903, 18.712], [4.873, 10.142, 17.784]]}, "notes_on_the_results": {"known_limit": "Where our DFT code holds a lanthanide's 4f shell in the core, it uses pslibrary's PAW files with an added f projector. That projector was set by agreement with VASP, so a repeat in VASP isn't wholly independent. "}, "run_times": ["melt and quench of 2 cells with the learned potential PET-MAD, 64 runs (162 atoms): 2,044 to 5,319 s each on 4 vCPUs (AMD EPYC, Intel Xeon).", "r²SCAN relaxation in our DFT code, 128 runs (162 atoms): 120 to 1,355 s each on 16 vCPUs (AMD EPYC, Intel Xeon).", "HSE06 single point in our DFT code, 4 runs (162 atoms): 487 to 841 s each on 16 vCPUs (AMD EPYC)."]}